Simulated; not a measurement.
{"formula": "CsBr2Cl6", "space_group": "C2/c", "property": "Bader charges", "method": {"name": "r²SCAN+rVV10, with Bader's analysis of the density", "program": "our DFT code", "known_error": "In our tests on over 100 crystals, our DFT code's and VASP's mean charges of an element differed by 0.01 e in the median, and by about 0.3 e at most, in perchlorates, where our DFT code's match a calculation with all the electrons."}, "notes": ["Sites are numbered by element in the order of the structure's list, and are given only where an element's atoms differ by 0.05 e or more.", "A Bader charge is not an oxidation state: in a salt it's usually smaller, and in an alloy it also counts how the atoms share the space.", "Our own script averages the atoms' charges, and gives any maximum of the density on a bond between two like atoms of a non-metal or metalloid to those atoms.", "The remaining notes are on the crystal's structure and ground state.", "Where the moments lie on non-metals, the gap in r²SCAN+rVV10 can be far narrower than a hybrid functional's.", "r²SCAN+rVV10 can choose the wrong magnetic order, or give one to a crystal that really has none."], "caution": "The crystal's structure or ground state is in some doubt; see the notes after the results.", "structure": {"cell": {"a": 11.172, "b": 12.548, "c": 7.825, "beta": 92.89}, "sites": [["Cs", "4e", 0, 0.26, 0.25], ["Br", "8f", 0.3411, 0.319, 0.3365], ["Cl", "8f", 0.115, 0.028, 0.4752], ["Cl", "8f", 0.0692, 0.4643, 0.5684], ["Cl", "8f", 0.2088, 0.3322, 0.8229]], "relaxed_in": "r²SCAN+rVV10", "starting_structure": "a calculated one from the Alexandria database"}, "values": {"mean_charges_e": {"Cs": 0.89, "Br": 0.16, "Cl": -0.2}, "charges_of_unlike_sites_e": {"Cl1": -0.23, "Cl2": -0.05, "Cl3": -0.33}, "mean_basin_volumes_Å3": {"Cs": 38.0, "Br": 31.9, "Cl": 28.6}}, "ground_state": {"method": "r²SCAN+rVV10", "program": "our DFT code", "energy_above_hull_meV_per_atom": 78, "magnetic_order": "antiferromagnetic"}, "notes_on_the_results": {"notes": ["The remaining notes are on the crystal's structure and ground state.", "The crystal's relaxation moved far from the starting structure."]}, "run_times": {"this_property": ["Our DFT code, r²SCAN+rVV10 single point with Bader charges (36 atoms, 40 k-points, spin-polarised): 2.0 min on 16 vCPUs (Intel Xeon)."]}}